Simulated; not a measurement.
{"formula": "MgZr4(PO4)6", "space_group": "Pc", "property": "refractive index and optical absorption", "method": {"name": "r²SCAN by independent particles, moved to HSE06's gap, without excitons, local fields, phonons or spin–orbit coupling", "program": "dft", "known_error": "In our tests on 54 crystals with direct gaps over 1.2 eV, it missed the refractive index measured below the gap by 3% on average, while Abbe numbers were about a quarter too high, and absorption near the edge was often only half the measured."}, "notes": ["The onsets share the error of HSE06's gap. In our tests on 19 crystals other than halides to which it gave over 6 eV, HSE06 missed the measured gap, mostly an edge of absorption, by 0.65 eV on average, and was usually too narrow.", "The remaining notes are on the crystal's structure and ground state.", "The gap in r²SCAN is typically 20 to 30% too narrow, by our tests."], "structure": {"cell": {"a": 8.902, "b": 8.947, "c": 15.266, "beta": 125.21}, "sites": [["Mg", "2a", 0.0104, 0.0426, 0.0139], ["Zr", "2a", 0.109, 0.3052, 0.5655], ["Zr", "2a", 0.3315, 0.2669, 0.3006], ["Zr", "2a", 0.5934, 0.2217, 0.0628], ["Zr", "2a", 0.8222, 0.2259, 0.7857], ["P", "2a", 0.2154, 0.3708, 0.8239], ["P", "2a", 0.4254, -0.0022, 0.1723], ["P", "2a", 0.5047, 0.4986, 0.1887], ["P", "2a", 0.721, 0.1304, 0.5321], ["P", "2a", 0.9345, 0.3348, 0.0398], ["P", "2a", 0.9946, 0.139, 0.3292], ["O", "2a", 0.0242, 0.2538, 0.4125], ["O", "2a", 0.0624, 0.3313, 0.8377], ["O", "2a", 0.0987, 0.2429, 0.1307], ["O", "2a", 0.1573, 0.3197, 0.7123], ["O", "2a", 0.1628, 0.1388, 0.3253], ["O", "2a", 0.2345, 0.082, 0.6071], ["O", "2a", 0.242, 0.4589, 0.3319], ["O", "2a", 0.355, 0.3858, 0.6159], ["O", "2a", 0.3905, 0.2882, 0.9092], ["O", "2a", 0.4301, 0.0979, 0.2545], ["O", "2a", 0.4336, 0.0866, 0.0897], ["O", "2a", 0.4545, 0.4167, 0.2558], ["O", "2a", 0.5203, 0.3923, 0.1169], ["O", "2a", 0.5648, 0.2338, 0.4517], ["O", "2a", 0.5799, 0.1156, 0.7299], ["O", "2a", 0.6634, 0.0333, 0.0118], ["O", "2a", 0.6888, 0.4201, 0.7604], ["O", "2a", 0.7811, 0.3493, 0.0543], ["O", "2a", 0.7868, 0.1789, 0.6452], ["O", "2a", 0.8188, 0.17, 0.2198], ["O", "2a", 0.8856, 0.1421, 0.5228], ["O", "2a", 0.8749, 0.2329, 0.942], ["O", "2a", 0.9899, 0.511, 0.5255], ["O", "2a", 0.9747, 0.017, 0.8688]], "relaxed_in": "r²SCAN", "starting_structure": "a calculated one from the Materials Project"}, "values": {"refractive_index_at_long_wavelengths": 1.66, "electronic_permittivity": 2.77, "refractive_index_at_589_nm": 1.68, "refractive_index_at_589_nm_by_polarisation": {"at 57° from c": 1.68, "along b": 1.68, "at 22° from a": 1.69}, "birefringence_at_long_wavelengths": 0.013, "birefringence_at_589_nm": 0.014, "abbe_number": 49, "onset_of_direct_absorption_at_1_per_μm_eV": 6.39, "onset_above_band_gap_eV": 0.02, "onset_of_direct_absorption_at_10_per_μm_eV": 6.63, "direct_absorption_at_589_nm_per_μm": 0, "efficiency_of_an_ideal_solar_cell_0.5_μm_thick_by_direct_absorption_percent": 0.0}, "ground_state": {"method": "r²SCAN", "program": "dft", "energy_above_hull_meV_per_atom": 6, "magnetic_order": "none"}, "notes_on_the_results": {"notes": ["Every transition is moved up by 1.21 eV, which makes the least direct gap 6.39 eV, as in HSE06. That is also its band gap, to within 0.02 eV.", "The transition across r²SCAN's least direct gap, at Γ, is weak: its Kane energy 2|p|²/m is 0.05 eV, as a mean over polarisations. Several states lie at each end, and the Kane energy is summed over those at one end. The first transition at that point whose mean Kane energy is 1 eV or more lies 0.54 eV higher.", "Some polarisation reaches 1 per μm at 6.39 eV, and at 6.49 eV all of them do, a spread of 0.10 eV. The first polarisation lies at 16° from a and the last nearly perpendicular to the ab plane, 84° apart.", "Up to 13 eV, the mean ε₂, smoothed by 0.1 eV, has peaks of 3.7 at 7.3 eV and 1.7 at 8.7 eV."]}, "run_times": {"this_property": ["HSE06 single point with band energies (70 atoms, 8 k-points, bands at 6 k-points): 72 s on 32 vCPUs (AMD EPYC).", "r²SCAN single point with independent-particle optics (70 atoms, 24 k-points, 12-point k-mesh for the optics, 482 bands, k·p interpolation between the k-points): 2.0 min on 16 vCPUs (AMD EPYC).", "r²SCAN single point with independent-particle optics (70 atoms, 24 k-points, 1 k-point for the optics, 172 empty bands): 2.2 min on 16 vCPUs (AMD EPYC).", "Together these used 1.8 vCPU-hours."]}}